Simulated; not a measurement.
{"formula": "Sr2AuZn4Ga3", "space_group": "P-4m2", "property": "optical response and colour of a metal", "method": {"name": "r²SCAN", "program": "dft", "known_error": "In our tests on 21 metals, its reflectance near 633 nm missed the measured one by 4 percentage points in the median, but by 19 to 28 in copper, TiN and AuAl₂, and in an earlier test by 38 in VN."}, "notes": ["The spectrum is that of independent particles, without local fields or spin–orbit coupling. The free electrons' damping isn't calculated, but taken as 0.1 eV. The transitions between bands are smeared by 0.1 eV, and their lifetimes, which would smooth peaks and dips, are left out.", "A reflectance is a flat surface's at normal incidence, and the colour is that of its mirror reflection in daylight. They and ε are means over polarisations. The film is free-standing and has that mean ε, and the sunlight is AM1.5G. The sphere is far smaller than the wavelength, and a value for a range is a mean over photon energy.", "The lowest plasmon is taken as the first energy at which ε₁ rises through zero with an ε₂ under 2, or under 5 if that zero is sharp. The strongest peak of energy loss can lie far higher. Over 8 eV ε₁ often grazes zero, so the plasmon can be many eV wide, and another zero could have counted. Its energy hasn't been tested against measurement."], "structure": {"cell": {"a": 4.4, "c": 10.558}, "sites": [["Sr", "2g", 0, 0.5, 0.2504], ["Au", "1a", 0, 0, 0], ["Zn", "1c", 0.5, 0.5, 0.5], ["Zn", "1d", 0, 0, 0.5], ["Zn", "2g", 0, 0.5, 0.869], ["Ga", "1b", 0.5, 0.5, 0], ["Ga", "2g", 0, 0.5, 0.6292]], "relaxed_in": "r²SCAN", "starting_structure": "a calculated one from the Alexandria database"}, "values": {"unscreened_plasma_energy_of_free_electrons_eV": 5.22, "least_unscreened_plasma_energy_over_polarisations_eV": 4.28, "polarisation_of_plasmon_and_onset": "across c", "lowest_plasmon_eV": 11.78, "interband_onset_eV": null, "reflectance_percent": {"450 nm": 54, "550 nm": 65, "633 nm": 64, "650 nm": 63}, "permittivity_at_633_nm": {"ε1": -6.5, "ε2": 19}, "interband_ε2": {"0.5 eV": 92, "0.75 eV": 42, "1 eV": 32, "1.25 eV": 23, "1.5 eV": 19, "2 eV": 19, "3 eV": 9.1, "5 eV": 5.4}, "plasmonic_quality_−ε1/ε2_at_633_nm": 0.34, "colour_CIELAB": {"L*": 84, "a*": -5, "b*": 8, "C*": 9}, "sunlight_absorbed_by_an_opaque_piece_percent": 33, "daylight_through_a_10_nm_film_percent": 24, "width_of_hyperbolic_range_eV": 0.0, "absorption_of_a_small_sphere_in_water_um2_per_um3": {"400 to 700 nm": 21, "700 to 1350 nm": 5.0}, "mean_interband_ε2_from_800_to_2500_nm": 36}, "ground_state": {"method": "r²SCAN", "program": "dft", "energy_above_hull_meV_per_atom": 39, "magnetic_order": "none"}, "notes_on_the_results": {"notes": ["The free electrons' plasma energy is 5.22 eV (5.6 across c and 4.3 along c). The plasmon is given for light polarised across c, where the crystal conducts best. With the transitions between bands, the lowest plasmon lies at 11.78 eV, where that polarisation's ε₁ rises through zero and ε₂, with the free electrons' part, is 0.62.", "For light polarised across c, the ε₂ of the transitions between bands is already over 1 at 0.3 eV, the lowest energy that is looked at, so no onset is given. A clear window, in which it stays under 1 just above the plasmon, is looked for only where the plasmon lies under 5 eV.", "At 633 nm, by axis, ε is −4.0 + 24i across c and −11 + 9.8i along c. Depending on the polarisation, it reflects 60% across c and 71% along c, a contrast of 11 points.", "The absorption of a small sphere of it in water has no strong, clear peak between 0.5 and 5 eV, but rises to 101 μm² per μm³ by 5 eV. The sphere's plasmon needs ε₁ near −3.5 and a small ε₂."]}, "run_times": {"this_property": ["r²SCAN single point with independent-particle optics (10 atoms, 294 k-points, 147-point k-mesh for the optics, 135 bands, k·p interpolation between the k-points): 76 s on 4 vCPUs (AMD EPYC)."]}}